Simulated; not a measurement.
{"formula": "SrIr3Al2", "space_group": "P6/mmm", "property": "electric field gradients and quadrupole couplings", "method": {"name": "r²SCAN", "program": "dft", "known_error": "These runs use's own PAW data, which differ from the ground state's."}, "notes": ["The gradients are for atoms at rest. Vzz is the tensor's principal value of largest size. A coupling is the size of eQVzz/h, for the isotope's tabulated quadrupole moment Q (Stone, IAEA, INDC(NDS)-0833, 2021).", "Spin–orbit coupling is left out, which can move the gradients at and beside Ir. In our tests it moved some heavy elements' by next to nothing, and Bi's in Bi₂Se₃ by over half."], "caution": "Some of these results are doubtful; see the notes after them.", "values": {"sites": {"Sr": {"Vzz_1e21_V_per_m2": 2.12, "asymmetry": 0.0, "isotope": "87Sr", "quadrupole_coupling_size_MHz": 15.6, "highest_NQR_line_MHz": 2.6}, "Ir": {"Vzz_1e21_V_per_m2": -19.9, "asymmetry": 0.44, "Vzz_axis": "at right angles to c", "isotope": "191Ir", "quadrupole_coupling_size_MHz": 393, "highest_NQR_line_MHz": 203}, "Al": {"Vzz_1e21_V_per_m2": -3.32, "asymmetry": 0.0, "isotope": "27Al", "quadrupole_coupling_size_MHz": 11.8, "highest_NQR_line_MHz": 3.54}}}, "structure": {"cell": {"a": 5.648, "c": 3.826}, "sites": [["Sr", "1a", 0, 0, 0], ["Ir", "3g", 0.5, 0, 0.5], ["Al", "2c", "1/3", "2/3", 0]], "relaxed_in": "r²SCAN", "starting_structure": "a calculated one from the Alexandria database"}, "ground_state": {"method": "r²SCAN", "program": "dft", "energy_above_hull_meV_per_atom": 106, "magnetic_order": "none"}, "notes_on_the_results": {"notes": ["At Ir, a coarser mesh of k-points changes the gradient by 5%.", "By Löwdin's projections in the DFT code, Ir's d orbitals hold 8.18 electrons, and dxy + dx²−y² − (dxz + dyz)/2 − dz² is +0.33, with z along the axis of Vzz. These counts move charge from anions to cations, so they compare only between sites with like neighbours, and to about 0.03 electron. A positive imbalance makes Vzz more positive, but uneven p orbitals, which aren't counted, often outweigh it.", "The gradient at Ir is less sure than the known error says.", "At Sr and Al, a coarser mesh of k-points may change the gradient by up to a quarter, or by 0.04 × 10²¹ V/m² where it is small."]}, "run_times": {"this_property": ["r²SCAN single point with electric field gradients (6 atoms, 4,725 k-points): 92 s on 4 vCPUs (Intel Xeon).", "r²SCAN single point with electric field gradients on a coarser k-mesh as a check (6 atoms, 2,057 k-points): 19 s on 4 vCPUs (Intel Xeon).", "r²SCAN single point (6 atoms, 1,053 k-points): 13 s on 4 vCPUs (Intel Xeon).", "Together these used 8.3 vCPU-minutes."]}}